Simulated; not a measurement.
{"conductor": "Cu (fcc)", "boundary": "Σ5 (001) twist boundary", "disorientation_deg": 36.9, "guest": "C", "series": ["The resistance that guests add to the Σ5 (001) twist boundary of Cu (fcc)", "The resistance that C adds to conductors' grain boundaries"], "method": "Landauer transmission at zero bias between two semi-infinite perfect crystals, from plane-wave PAW DFT in our DFT code, in r²SCAN, PBEsol and LAK (the meta-GGA of Lebeda, Aschebrock and Kümmel), all on one structure. The junction's potential comes from a slab of 141 atoms, with about 15 Å or more of each crystal, k-points that span 38 Å or more, a Gaussian smearing of 0.1 eV and no search for lower electronic states. Each crystal's potential comes from a bulk run of its own. The plane waves fade out smoothly around 450 eV in r²SCAN, 390 eV in PBEsol and 570 eV in LAK. The conductance per area, G, is averaged over the electrons' energies at 300 K, with the atoms at rest, and is summed over 642 inequivalent k-points in r²SCAN, which the program refined. With G₁ and G₂ the perfect crystals' ballistic conductances, the specific resistance is 1/G − (1/G₁ + 1/G₂)/2, a formula that takes the arriving electrons' directions to be randomised. 1 fΩ m² is 10⁻¹⁵ Ω m². Those sizes and methods are of the cell with 3.13 guests per nm². The clean boundary has the same cutoffs, in its own repeat.", "structure_found_by": "The clean boundary is flat, ordered and at 0 K. 11,328 trials on interatomic potentials, ranked by the learned potential PET-MAD, proposed its forms. r²SCAN relaxed the best in a periodic bicrystal, whose boundaries are about 14 Å apart, and this is the lowest that ended soundly, or the simplest that ties with it. It was then set between two perfect crystals at r²SCAN's lattice, which were held at the offset of that bicrystal's grains, and r²SCAN relaxed the 22 Å between them again, in a slab with about 7 Å or more of each. At 1.56 guests per nm², a learned potential proposed the guest's sites, r²SCAN relaxed 7 of them, and the lowest sound one was taken. Each denser cell starts from that site in a smaller repeat, with no new search, so it needn't be the lowest form at its coverage, and whether it would form wasn't calculated. Every cell was relaxed as a bicrystal with guests at one of its two boundaries, whose grains could part and slide, and then between perfect crystals as the clean one was. The guests are an ordered array, and not a random one. The dilute guest had no moment over 0.1 μB, so no cell has spin.", "tests": "On 15 ordered grain boundaries in 11 conductors, 25 Å of each crystal in the slab changed the resistance by at most 0.5%. Relaxing a region about 10 Å thicker around each of those boundaries changed its resistance by at most 2%. As a second code, SIESTA with TBtrans repeated 200 of our smaller ordered boundaries in PBEsol, on the same structures and by the same formula. Of those, 95 had a guest, and 183 were drawn at random. It gave no result on 2 more. Our DFT code's whole resistance differed from SIESTA's by a median 1.3%, and by at most 20%. In seven null tests, in which the guest was the host's own atom in a shaken supercell, the resistance came within 1.5% of the clean boundary's, and our margin for a real change is twice that. Without the refined run, what the guests add in the main method moved by a median 0.2% of the clean boundary's resistance, and by at most 3%, in 51 cells of 19 cases. A null test at copper's coherent twin was then 3.6% off, so without that run the margin is 7% at a boundary that reflects under a tenth.", "lab_check": "We found no usable measurement of what a known amount of an impurity adds to a boundary's resistance. On elemental metals' clean boundaries this method missed its lab check, as in earlier studies, since real polycrystals resisted up to several times as much.", "the_dilute_site": {"about": "In r²SCAN, PBEsol and RPBE, on r²SCAN's structures, scaled to each method's lattice, at a fixed length and at 0 K. A negative energy favours the boundary over the guest's lowest site in the bulk. In 20 tests, twice the area moved such an energy by about 0.04 eV on average (3 to 6% of the mean size), and by 0.2 eV at most. The lab check above isn't of these energies.", "sort": "an added atom", "distance_from_the_boundary's_plane_A": 0.02, "segregation_energy_eV": {"r²SCAN": -0.87, "PBEsol": -0.91, "RPBE": -0.6}}, "by_coverage": [{"guests_per_nm2": 1.56, "guests'_spacing_along_their_rows_and_between_those_A": [8.0, 8.0], "doubts": ["Some of these results are doubtful; see the notes after them."], "results": {"r²SCAN": {"specific_resistance_fOhm_m2": 0.246, "conductance_per_fOhm_m2": 0.8706, "perfect_crystal's_ballistic_conductance_per_fOhm_m2": 1.11, "percent_of_channels_reflected": 21.4, "percent_that_must_reflect_for_want_of_a_channel_at_the_same_wavevector_of_this_cell": 2.0, "program's_estimate_of_the_k_sum's_error_in_the_conductance_percent": 0.7}, "PBEsol": {"specific_resistance_fOhm_m2": 0.244, "conductance_per_fOhm_m2": 0.8741, "perfect_crystal's_ballistic_conductance_per_fOhm_m2": 1.11, "percent_of_channels_reflected": 21.3, "percent_that_must_reflect_for_want_of_a_channel_at_the_same_wavevector_of_this_cell": 2.0, "program's_estimate_of_the_k_sum's_error_in_the_conductance_percent": 0.6}, "LAK": {"specific_resistance_fOhm_m2": 0.251, "conductance_per_fOhm_m2": 0.8648, "perfect_crystal's_ballistic_conductance_per_fOhm_m2": 1.1, "percent_of_channels_reflected": 21.7, "percent_that_must_reflect_for_want_of_a_channel_at_the_same_wavevector_of_this_cell": 2.0, "program's_estimate_of_the_k_sum's_error_in_the_conductance_percent": 0.7}}, "clean_boundary's_specific_resistance_fOhm_m2": {"r²SCAN": 0.158, "PBEsol": 0.16, "LAK": 0.156}, "added_resistance_fOhm_m2": {"r²SCAN": 0.088, "PBEsol": 0.083, "LAK": 0.095}, "added_as_percent_of_the_clean": {"r²SCAN": 55, "PBEsol": 52, "LAK": 61}, "agreement": "All 3 methods with a value have it raise the resistance, by 52% to 61%.", "in_r²SCAN": {"guest's_neighbours_within_1.25_times_its_shortest_bonds_A": {"Cu": [2.05, 2.06, 2.07, 2.09, 2.12, 2.14, 2.15, 2.16]}, "widening_over_the_clean_boundary_A": 0.06, "grains'_slide_from_the_start_A": 0.45, "largest_change_in_a_distance_under_3.5_A_from_the_start_A": 0.32, "guest's_Bader_charge_e": -1.06}, "notes_on_the_results": {"doubts": ["From its start at the searched site the grains slid by 0.5 Å, and neighbours' distances changed by up to 0.3 Å. So the boundary has changed its form, and the added resistance includes that.", "In r²SCAN and PBEsol and LAK this cell or the clean one lacks the second, refined self-consistent run, so their difference is less sure."]}}, {"guests_per_nm2": 3.13, "guests'_spacing_along_their_rows_and_between_those_A": [5.7, 5.7], "doubts": ["Some of these results are doubtful; see the notes after them."], "results": {"r²SCAN": {"specific_resistance_fOhm_m2": 0.487, "conductance_per_fOhm_m2": 0.7188, "perfect_crystal's_ballistic_conductance_per_fOhm_m2": 1.11, "percent_of_channels_reflected": 35.0, "percent_that_must_reflect_for_want_of_a_channel_at_the_same_wavevector_of_this_cell": 5.0, "program's_estimate_of_the_k_sum's_error_in_the_conductance_percent": 0.6}, "PBEsol": {"specific_resistance_fOhm_m2": 0.475, "conductance_per_fOhm_m2": 0.7266, "perfect_crystal's_ballistic_conductance_per_fOhm_m2": 1.11, "percent_of_channels_reflected": 34.5, "percent_that_must_reflect_for_want_of_a_channel_at_the_same_wavevector_of_this_cell": 5.0, "program's_estimate_of_the_k_sum's_error_in_the_conductance_percent": 0.6}, "LAK": {"specific_resistance_fOhm_m2": 0.504, "conductance_per_fOhm_m2": 0.709, "perfect_crystal's_ballistic_conductance_per_fOhm_m2": 1.1, "percent_of_channels_reflected": 35.8, "percent_that_must_reflect_for_want_of_a_channel_at_the_same_wavevector_of_this_cell": 5.0, "program's_estimate_of_the_k_sum's_error_in_the_conductance_percent": 0.6}}, "clean_boundary's_specific_resistance_fOhm_m2": {"r²SCAN": 0.158, "PBEsol": 0.16, "LAK": 0.156}, "added_resistance_fOhm_m2": {"r²SCAN": 0.329, "PBEsol": 0.315, "LAK": 0.348}, "added_as_percent_of_the_clean": {"r²SCAN": 208, "PBEsol": 197, "LAK": 223}, "agreement": "All 3 methods with a value have it raise the resistance, by 197% to 223%.", "in_r²SCAN": {"guest's_neighbours_within_1.25_times_its_shortest_bonds_A": {"Cu": [2.1, 2.1, 2.1, 2.1, 2.1, 2.1, 2.1, 2.1]}, "widening_over_the_clean_boundary_A": 0.09, "grains'_slide_from_the_start_A": 0.78, "largest_change_in_a_distance_under_3.5_A_from_the_start_A": 0.63, "guest's_Bader_charge_e": -1.07}, "notes_on_the_results": {"doubts": ["From its start at the searched site the grains slid by 0.8 Å, and neighbours' distances changed by up to 0.6 Å. So the boundary has changed its form, and the added resistance includes that.", "In r²SCAN and PBEsol and LAK this cell or the clean one lacks the second, refined self-consistent run, so their difference is less sure."]}}], "the_boundary": {"about": "In r²SCAN, for the clean boundary in the periodic bicrystal. A bond joins atoms within 3.05 Å. An atom is disturbed if its neighbours lie, as a root mean square, over a tenth of the shortest bond from their places in either grain.", "lattice_constants_A": [3.576, 3.576, 3.576], "energy_J_m2": 0.824, "excess_volume_A3_per_A2": 0.3, "repeat's_area_A2": 32.0, "the_boundary's_plane_is": "no mirror or glide plane", "disturbed_atoms_per_nm2": 31.3, "net_bonds_missing_per_nm2": 25.0, "shortest_distances_A": {"bicrystal": {"Cu–Cu": 2.35}, "bulk": {"Cu–Cu": 2.53}}}, "structure_at_3.13_guests_per_nm2": {"guest's_place_among_the_atoms_between_counted_from_0": 30, "repeat_in_the_plane_A": [[5.6536, 0.0, 0.0], [0.0, 5.6536, 0.0]], "lower_crystal": {"fills_the_heights_below_A": 2.835, "vectors_A": [[-1.1307, 2.2614, 0.0], [-2.2614, -1.1307, 0.0], [1.6961, -0.5654, 1.7878]], "atoms_A": [["Cu", 3.67, 5.361, 5.516]]}, "atoms_between_A": [["Cu", 1.974, 0.273, 3.73], ["Cu", 5.368, 4.796, 3.732], ["Cu", 3.104, 3.666, 3.732], ["Cu", 0.844, 2.533, 3.732], ["Cu", 4.234, 1.403, 3.732], ["Cu", 3.67, 5.359, 5.523], ["Cu", 1.408, 4.23, 5.523], ["Cu", 4.801, 3.099, 5.523], ["Cu", 2.541, 1.968, 5.523], ["Cu", 0.278, 0.838, 5.524], ["Cu", 1.975, 0.271, 7.305], ["Cu", 4.239, 1.402, 7.312], ["Cu", 0.844, 2.536, 7.312], ["Cu", 5.364, 4.794, 7.312], ["Cu", 3.106, 3.66, 7.312], ["Cu", 1.405, 4.232, 9.094], ["Cu", 2.545, 1.963, 9.095], ["Cu", 0.283, 0.841, 9.094], ["Cu", 3.667, 5.355, 9.095], ["Cu", 4.802, 3.098, 9.105], ["Cu", 1.975, 0.271, 10.877], ["Cu", 3.085, 3.657, 10.887], ["Cu", 5.364, 4.814, 10.888], ["Cu", 0.866, 2.536, 10.888], ["Cu", 4.243, 1.38, 10.888], ["Cu", 4.802, 3.097, 12.59], ["Cu", 3.685, 5.292, 12.71], ["Cu", 1.346, 4.214, 12.712], ["Cu", 2.608, 1.977, 12.714], ["Cu", 0.268, 0.9, 12.715], ["C", 1.979, 0.265, 13.763], ["Cu", 2.613, 4.208, 14.811], ["Cu", 3.689, 0.893, 14.813], ["Cu", 0.274, 5.286, 14.814], ["Cu", 1.352, 1.97, 14.817], ["Cu", 4.81, 3.088, 14.937], ["Cu", 4.249, 4.805, 16.638], ["Cu", 0.874, 3.649, 16.639], ["Cu", 3.093, 2.528, 16.639], ["Cu", 5.37, 1.37, 16.639], ["Cu", 1.984, 0.26, 16.649], ["Cu", 4.81, 3.087, 18.421], ["Cu", 3.676, 0.83, 18.432], ["Cu", 1.414, 1.952, 18.432], ["Cu", 2.553, 4.222, 18.432], ["Cu", 0.291, 5.344, 18.432], ["Cu", 3.115, 2.524, 20.214], ["Cu", 4.249, 4.782, 20.215], ["Cu", 5.373, 1.39, 20.215], ["Cu", 1.984, 0.259, 20.221], ["Cu", 0.853, 3.648, 20.215], ["Cu", 4.812, 3.085, 22.003], ["Cu", 3.681, 0.825, 22.003], ["Cu", 2.551, 4.216, 22.003], ["Cu", 1.418, 1.955, 22.003], ["Cu", 0.289, 5.346, 22.003], ["Cu", 0.855, 3.651, 23.794], ["Cu", 5.379, 1.388, 23.794], ["Cu", 4.246, 4.781, 23.794], ["Cu", 3.116, 2.518, 23.794], ["Cu", 1.985, 0.258, 23.796]], "upper_crystal": {"fills_the_heights_above_A": 24.692, "vectors_A": [[-2.2614, 1.1307, 0.0], [-1.1307, -2.2614, 0.0], [1.6961, 0.5654, 1.7878]], "atoms_A": [["Cu", 3.117, 2.518, 20.222]]}}, "run_times": ["r²SCAN relaxation between two leads, in our DFT code (100 atoms): 19 s on one H200.", "r²SCAN relaxation of a bicrystal and its third vector, in our DFT code, 2 runs (76 to 151 atoms): 21 to 24 s each on one H100.", "r²SCAN relaxation of a bicrystal and its third vector, in our DFT code (150 atoms): 115 s on 32 vCPUs (AMD EPYC).", "r²SCAN relaxation between two leads, in our DFT code, 2 runs (101 to 201 atoms): 20 to 26 s each on one H100.", "r²SCAN transmission in our DFT code, 2 runs (141 to 281 atoms): 104 to 308 s each on one H100.", "PBEsol transmission in our DFT code, 2 runs (141 to 281 atoms): 90 to 218 s each on one H100.", "LAK transmission in our DFT code, 2 runs (141 to 281 atoms): 109 to 460 s each on one H100.", "r²SCAN transmission in our DFT code (140 atoms): 1,951 s on 32 vCPUs (Intel Xeon).", "PBEsol transmission in our DFT code (140 atoms): 4,224 s on 32 vCPUs (Intel Xeon).", "LAK transmission in our DFT code (140 atoms): 1,761 s on 32 vCPUs (AMD EPYC).", "r²SCAN relaxation of a bicrystal and its third vector, in our DFT code (75 atoms): 81 s on 16 vCPUs (AMD EPYC)."]}